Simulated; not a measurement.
{"formula": "CrAl6", "space_group": "Cmcm", "property": "plasma frequency and Fermi velocity", "method": {"name": "r²SCAN", "program": "The DFT code and BoltzTraP2 26.3.1", "known_error": "In our tests on 28 metals, its plasma frequencies missed the measured ones by 13% in the median and were mostly too high, most of all in the magnets Fe and FeSn, at 1.7 and 2.6 times the measured."}, "notes": ["BoltzTraP2 interpolated the bands from 3960 irreducible k-points. The sums over the Fermi surface are at 300 K, without spin–orbit coupling. The plasma frequency is Drude's, unscreened. All electrons are taken to have one mean free path λ, which isn't calculated. Correlations that make electrons heavier are left out.", "These are the figures of the magnetic order that is given, and can change much with that order.", "The remaining notes are on the crystal's structure and ground state.", "r²SCAN puts the magnetic metals Cr, Fe and Co too low in energy beside many of their compounds, so one that has been made can seem unstable, most of all where that element is among its competing phases.", "r²SCAN can give a metal moments that are too large, or that the real one lacks, and can choose the wrong order."], "caution": "The crystal's structure or ground state is in some doubt; see the notes after the results.", "values": {"plasma_frequency_eV": 2.1, "rms_fermi_velocity_1e5_m_per_s": 2.52, "resistivity_times_mean_free_path_1e-16_ohm_m2": 32.1, "lowest_plasma_frequency_eV": 1.81, "highest_plasma_frequency_eV": 2.44, "resistivity_times_mean_free_path_along_best_axis_1e-16_ohm_m2": 25.2, "resistivity_times_mean_free_path_along_worst_axis_1e-16_ohm_m2": 40.9}, "structure": {"cell": {"a": 7.583, "b": 6.488, "c": 8.941}, "sites": [["Cr", "4c", 0, 0.0404, 0.25], ["Al", "8e", 0.1733, 0, 0], ["Al", "8f", 0, 0.363, 0.1012], ["Al", "8g", 0.1852, 0.712, 0.25]], "relaxed_in": "r²SCAN", "starting_structure": "a calculated one, made by putting other elements into a structure from the Materials Project or the Crystallography Open Database and relaxing it with the learned potential PET-OMat"}, "ground_state": {"method": "r²SCAN", "program": "dft", "energy_above_hull_meV_per_atom": 80, "magnetic_order": "antiferromagnetic"}, "notes_on_the_results": {"notes": ["The plasma frequency is 2.44 eV along b, 2.02 along c and 1.81 along a, with a root mean square of 2.10. On their own k-mesh, these sums have 0.42 states per eV and atom at the Fermi level.", "The resistivity times λ is 25.2 × 10⁻¹⁶ Ω m² along b, 34.2 along c and 40.9 along a, with a harmonic mean of 32.1.", "The remaining notes are on the crystal's structure and ground state.", "Against the structure on which the magnetic orders were first compared, the lowest one's relaxation strains the crystal by up to 1.2%."]}, "run_times": {"this_property": ["r²SCAN single point with band energies, 21 runs (28 atoms, 200 k-points, spin-polarised): from 18 s (bands at 42 k-points) to 2.9 min (bands at 495 k-points) on 16 vCPUs, summing to 23 min.", "BoltzTraP2, band interpolation and Boltzmann transport, 5 runs (28 atoms): from 3 s (18 bands, 42 irreducible k-points) to 15 s (20 bands, 1,496 irreducible k-points) on 4 vCPUs (Intel Xeon), summing to 29 s.", "BoltzTraP2, band interpolation and Boltzmann transport (28 atoms, 20 bands, 3,960 irreducible k-points): 57 s on 32 vCPUs (Intel Xeon).", "Together these used 6.7 vCPU-hours."]}}